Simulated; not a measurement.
{"series": "O K edges: perfect cells of amorphous In–Ga–Zn oxide (In:Ga:Zn = 1:1:2)", "what_changes": "the cell, or the atom", "about": "These values are gathered from the members' own records, and the series may have further members that aren't given here. A pair of members is compared in the methods that have both. The methods disagree on it if two put it in opposite orders, each by more than any stated margin, and it's otherwise too close to tell if one is within that margin. Signs are counted likewise. A percentage is null where the mean size is within the margin. Agreement between methods doesn't show that they're right.", "quantities": [{"quantity": "the edge of an O drawn at random, in eV", "methods_and_checks": ["Plane-wave PAW DFT in VASP 6.6.1, with the potentials In_d, Ga_d_GW, Zn, O and H, at 450 eV, in a periodic amorphous cell of about 72 metal atoms, made self-consistent at the one k-point (¼, ¼, ¼). Each run begins with a rough one in PBEsol, which in a charged cell gives a BRMIX warning, as it starts from neutral atoms. Every run is a single point at a structure that r²SCAN relaxed in our DFT code, in a cell that a learned potential had quenched. The O K edge is the absorption of X-rays by one O's 1s electron, in the dipole approximation, as the mean of three polarisations. The cell is made self-consistent, without spin, with a whole 1s electron or half of one taken from that O and from the cell, in the meta-GGA r²SCAN or LAK. With that density held, the empty levels are found at four special k-points. A line's energy is its level, plus the cost in total energy of the whole hole in the same functional, plus one constant for each method, which puts crystalline ZnO's highest peak at 537.6 eV, the median of seven published spectra, which span 1.1 eV. Lines are Gaussians, 1 eV wide at half height, and there are no vibrations or excitations of a second electron. Everything is for 528 to 548 eV. The edge is where the cross-section first reaches 0.25 Mb, the mean energy is weighted by it, and a peak is a maximum that stands out by 3% of the highest. An initial-state shift is the depth of r²SCAN's 1s level with no hole, less the mean in the perfect cell. The O were drawn at random. In, Ga and Zn count as bonded to O within 2.65, 2.35 and 2.5 Å, and to H within 2.45, 2.2 and 2.25, and H to O within 1.3. At three sites in r²SCAN with a whole hole, a 3×3×3 mesh in place of the four k-points changed the cross-section by 1% on average, and moved the edge and peaks by at most 0.1 eV, though a faint peak can come or go. No larger cell was tried, and no second code has repeated a spectrum. Six measured peaks of crystalline β-Ga₂O₃, In₂O₃ and Mg(OH)₂ were compared with our nearest ones. On the scale that we had fixed beforehand, from the highest peaks of ZnO and MgO, r²SCAN's with a whole hole were 1.0 eV off on average, or 30% of the peaks' spacing, which misses our bar of 15%. That matched different peaks of MgO, so after seeing the spectra we set the scale here on ZnO alone. On it the miss is 0.5 eV (15%) with a whole hole in either functional, which is no fresh test. Half a hole does as well on the oxides, but gives no separate first peak in the hydroxide. The heights weren't checked, and we found no measured spectrum of a film like these or of a defect."], "members": [{"member": "cell 1, O 117 (GaZn2)", "r²SCAN, whole hole": 532.38, "r²SCAN, half a hole": 532.43, "LAK, whole hole": 532.32}, {"member": "cell 1, O 148 (In2Zn2)", "r²SCAN, whole hole": 531.58, "r²SCAN, half a hole": 531.56, "LAK, whole hole": 531.51}, {"member": "cell 1, O 155 (Zn3)", "r²SCAN, whole hole": 531.55, "r²SCAN, half a hole": 531.47, "LAK, whole hole": 531.36}, {"member": "cell 1, O 77 (InZn3)", "r²SCAN, whole hole": 531.82, "r²SCAN, half a hole": 531.88, "LAK, whole hole": 531.63}, {"member": "cell 1, O 80 (InGa2)", "r²SCAN, whole hole": 532.49, "r²SCAN, half a hole": 532.57, "LAK, whole hole": 532.39}, {"member": "cell 1, O 82 (InZn3)", "r²SCAN, whole hole": 531.91, "r²SCAN, half a hole": 531.73, "LAK, whole hole": 531.8}, {"member": "cell 1, O 91 (InGaZn)", "r²SCAN, whole hole": 532.32, "r²SCAN, half a hole": 532.47, "LAK, whole hole": 532.32}, {"member": "cell 1, O 98 (InGaZn2)", "r²SCAN, whole hole": 531.86, "r²SCAN, half a hole": 531.68, "LAK, whole hole": 531.86}, {"member": "cell 2, O 119 (In3Zn)", "r²SCAN, whole hole": 531.86, "r²SCAN, half a hole": 531.63, "LAK, whole hole": 531.79}, {"member": "cell 2, O 138 (In3Zn)", "r²SCAN, whole hole": 531.24, "r²SCAN, half a hole": 531.17, "LAK, whole hole": 531.12}, {"member": "cell 2, O 146 (Ga2Zn)", "r²SCAN, whole hole": 532.55, "r²SCAN, half a hole": 532.66, "LAK, whole hole": 532.53}, {"member": "cell 2, O 147 (Ga2Zn)", "r²SCAN, whole hole": 532.68, "r²SCAN, half a hole": 532.82, "LAK, whole hole": 532.65}, {"member": "cell 2, O 75 (GaZn2)", "r²SCAN, whole hole": 532.12, "r²SCAN, half a hole": 532.13, "LAK, whole hole": 532.03}, {"member": "cell 2, O 78 (InZn3)", "r²SCAN, whole hole": 532.23, "r²SCAN, half a hole": 532.12, "LAK, whole hole": 532.12}, {"member": "cell 2, O 91 (InGaZn)", "r²SCAN, whole hole": 531.62, "r²SCAN, half a hole": 531.54, "LAK, whole hole": 531.57}, {"member": "cell 2, O 93 (In2Ga)", "r²SCAN, whole hole": 531.99, "r²SCAN, half a hole": 531.89, "LAK, whole hole": 531.95}, {"member": "cell 3, O 135 (InGa2Zn)", "r²SCAN, whole hole": 532.39, "r²SCAN, half a hole": 532.28, "LAK, whole hole": 532.34}, {"member": "cell 3, O 139 (In2GaZn)", "r²SCAN, whole hole": 532.33, "r²SCAN, half a hole": 532.24, "LAK, whole hole": 532.3}, {"member": "cell 3, O 142 (InGaZn)", "r²SCAN, whole hole": 532.15, "r²SCAN, half a hole": 532.06, "LAK, whole hole": 532.15}, {"member": "cell 3, O 147 (GaZn3)", "r²SCAN, whole hole": 532.1, "r²SCAN, half a hole": 532.11, "LAK, whole hole": 532.02}, {"member": "cell 3, O 148 (In2Zn2)", "r²SCAN, whole hole": 531.44, "r²SCAN, half a hole": 531.27, "LAK, whole hole": 531.4}, {"member": "cell 3, O 157 (Zn4)", "r²SCAN, whole hole": 532.45, "r²SCAN, half a hole": 532.32, "LAK, whole hole": 532.35}, {"member": "cell 3, O 74 (GaZn2)", "r²SCAN, whole hole": 532.35, "r²SCAN, half a hole": 532.33, "LAK, whole hole": 532.29}, {"member": "cell 3, O 89 (InZn3)", "r²SCAN, whole hole": 532.08, "r²SCAN, half a hole": 532.0, "LAK, whole hole": 532.05}, {"member": "cell 4, O 105 (InGaZn)", "r²SCAN, whole hole": 531.29, "r²SCAN, half a hole": 531.27, "LAK, whole hole": 531.28}, {"member": "cell 4, O 110 (InZn3)", "r²SCAN, whole hole": 532.28, "r²SCAN, half a hole": 532.15, "LAK, whole hole": 532.21}, {"member": "cell 4, O 122 (InGaZn2)", "r²SCAN, whole hole": 532.01, "r²SCAN, half a hole": 531.85, "LAK, whole hole": 531.96}, {"member": "cell 4, O 132 (InGaZn)", "r²SCAN, whole hole": 531.95, "r²SCAN, half a hole": 531.88, "LAK, whole hole": 531.85}, {"member": "cell 4, O 153 (InGaZn)", "r²SCAN, whole hole": 532.21, "r²SCAN, half a hole": 532.35, "LAK, whole hole": 532.17}, {"member": "cell 4, O 160 (GaZn3)", "r²SCAN, whole hole": 532.35, "r²SCAN, half a hole": 532.32, "LAK, whole hole": 532.27}, {"member": "cell 4, O 80 (GaZn2)", "r²SCAN, whole hole": 532.25, "r²SCAN, half a hole": 532.4, "LAK, whole hole": 532.05}, {"member": "cell 4, O 84 (Ga2Zn)", "r²SCAN, whole hole": 532.54, "r²SCAN, half a hole": 532.54, "LAK, whole hole": 532.51}, {"member": "cell 5, O 112 (Ga2Zn2)", "r²SCAN, whole hole": 532.99, "r²SCAN, half a hole": 533.12, "LAK, whole hole": 532.93}, {"member": "cell 5, O 138 (In2GaZn)", "r²SCAN, whole hole": 532.62, "r²SCAN, half a hole": 532.55, "LAK, whole hole": 532.61}, {"member": "cell 5, O 153 (InGaZn)", "r²SCAN, whole hole": 531.97, "r²SCAN, half a hole": 531.92, "LAK, whole hole": 531.91}, {"member": "cell 5, O 157 (Zn4)", "r²SCAN, whole hole": 532.33, "r²SCAN, half a hole": 532.24, "LAK, whole hole": 532.19}, {"member": "cell 5, O 160 (InZn2)", "r²SCAN, whole hole": 531.2, "r²SCAN, half a hole": 530.99, "LAK, whole hole": 531.08}, {"member": "cell 5, O 76 (Ga2Zn)", "r²SCAN, whole hole": 532.79, "r²SCAN, half a hole": 532.98, "LAK, whole hole": 532.75}, {"member": "cell 5, O 79 (In2GaZn)", "r²SCAN, whole hole": 532.22, "r²SCAN, half a hole": 532.11, "LAK, whole hole": 532.18}, {"member": "cell 5, O 86 (In2GaZn)", "r²SCAN, whole hole": 532.22, "r²SCAN, half a hole": 532.07, "LAK, whole hole": 532.2}, {"member": "cell 6, O 105 (InZn3)", "r²SCAN, whole hole": 531.93, "r²SCAN, half a hole": 531.85, "LAK, whole hole": 531.73}, {"member": "cell 6, O 107 (InGaZn2)", "r²SCAN, whole hole": 532.22, "r²SCAN, half a hole": 532.02, "LAK, whole hole": 532.07}, {"member": "cell 6, O 110 (Ga2Zn2)", "r²SCAN, whole hole": 533.1, "r²SCAN, half a hole": 533.06, "LAK, whole hole": 532.99}, {"member": "cell 6, O 122 (In2Zn2)", "r²SCAN, whole hole": 531.61, "r²SCAN, half a hole": 531.36, "LAK, whole hole": 531.51}, {"member": "cell 6, O 128 (InZn3)", "r²SCAN, whole hole": 531.95, "r²SCAN, half a hole": 531.81, "LAK, whole hole": 531.88}, {"member": "cell 6, O 76 (InZn3)", "r²SCAN, whole hole": 531.88, "r²SCAN, half a hole": 531.75, "LAK, whole hole": 531.79}, {"member": "cell 6, O 84 (Zn4)", "r²SCAN, whole hole": 531.91, "r²SCAN, half a hole": 531.74, "LAK, whole hole": 531.75}, {"member": "cell 6, O 89 (InGaZn2)", "r²SCAN, whole hole": 531.94, "r²SCAN, half a hole": 532.04, "LAK, whole hole": 531.8}, {"member": "cell 7, O 107 (Ga2Zn)", "r²SCAN, whole hole": 532.46, "r²SCAN, half a hole": 532.62, "LAK, whole hole": 532.43}, {"member": "cell 7, O 112 (InZn2)", "r²SCAN, whole hole": 531.42, "r²SCAN, half a hole": 531.26, "LAK, whole hole": 531.36}, {"member": "cell 7, O 115 (InGaZn2)", "r²SCAN, whole hole": 532.83, "r²SCAN, half a hole": 532.76, "LAK, whole hole": 532.75}, {"member": "cell 7, O 119 (InGaZn2)", "r²SCAN, whole hole": 532.7, "r²SCAN, half a hole": 532.75, "LAK, whole hole": 532.58}, {"member": "cell 7, O 123 (In2Zn2)", "r²SCAN, whole hole": 532.14, "r²SCAN, half a hole": 532.07, "LAK, whole hole": 532.08}, {"member": "cell 7, O 132 (In2GaZn)", "r²SCAN, whole hole": 531.73, "r²SCAN, half a hole": 531.5, "LAK, whole hole": 531.67}, {"member": "cell 7, O 142 (In3Zn)", "r²SCAN, whole hole": 531.51, "r²SCAN, half a hole": 531.29, "LAK, whole hole": 531.37}, {"member": "cell 7, O 88 (GaZn3)", "r²SCAN, whole hole": 533.03, "r²SCAN, half a hole": 533.07, "LAK, whole hole": 532.84}, {"member": "cell 8, O 121 (InZn2)", "r²SCAN, whole hole": 531.82, "r²SCAN, half a hole": 531.77, "LAK, whole hole": 531.78}, {"member": "cell 8, O 127 (In2Ga)", "r²SCAN, whole hole": 531.87, "r²SCAN, half a hole": 531.78, "LAK, whole hole": 531.84}, {"member": "cell 8, O 129 (InGa2Zn)", "r²SCAN, whole hole": 532.44, "r²SCAN, half a hole": 532.35, "LAK, whole hole": 532.4}, {"member": "cell 8, O 141 (In2Zn2)", "r²SCAN, whole hole": 531.68, "r²SCAN, half a hole": 531.47, "LAK, whole hole": 531.61}, {"member": "cell 8, O 148 (InZn3)", "r²SCAN, whole hole": 532.28, "r²SCAN, half a hole": 532.05, "LAK, whole hole": 532.19}, {"member": "cell 8, O 74 (In2Zn2)", "r²SCAN, whole hole": 531.68, "r²SCAN, half a hole": 531.5, "LAK, whole hole": 531.58}, {"member": "cell 8, O 78 (In2Zn)", "r²SCAN, whole hole": 530.75, "r²SCAN, half a hole": 530.73, "LAK, whole hole": 530.72}, {"member": "cell 8, O 99 (In2Zn)", "r²SCAN, whole hole": 531.05, "r²SCAN, half a hole": 530.83, "LAK, whole hole": 530.99}], "agreement": {"margin": 0.1, "all methods": {"on_each_member's_sign": {"agree": 64, "disagree": 0}, "on_each_pair's_order": {"agree": 1654, "disagree": 22, "too_close_to_tell": 340}}, "r²SCAN, half a hole against r²SCAN, whole hole": {"on_each_member's_sign": {"agree": 64, "disagree": 0}, "on_each_pair's_order": {"agree": 1692, "disagree": 5, "too_close_to_tell": 319}, "mean_difference": -0.0642, "mean_absolute_difference_as_percent_of_the_mean_size": 0.0, "mean_absolute_difference_in_changes_between_members_as_percent_of_their_mean_size": 24.0}, "LAK, whole hole against r²SCAN, whole hole": {"on_each_member's_sign": {"agree": 64, "disagree": 0}, "on_each_pair's_order": {"agree": 1715, "disagree": 0, "too_close_to_tell": 301}, "mean_difference": -0.077, "mean_absolute_difference_as_percent_of_the_mean_size": 0.0, "mean_absolute_difference_in_changes_between_members_as_percent_of_their_mean_size": 10.6}}}, {"quantity": "the mean energy of an O drawn at random, in eV", "methods_and_checks": ["Plane-wave PAW DFT in VASP 6.6.1, with the potentials In_d, Ga_d_GW, Zn, O and H, at 450 eV, in a periodic amorphous cell of about 72 metal atoms, made self-consistent at the one k-point (¼, ¼, ¼). Each run begins with a rough one in PBEsol, which in a charged cell gives a BRMIX warning, as it starts from neutral atoms. Every run is a single point at a structure that r²SCAN relaxed in our DFT code, in a cell that a learned potential had quenched. The O K edge is the absorption of X-rays by one O's 1s electron, in the dipole approximation, as the mean of three polarisations. The cell is made self-consistent, without spin, with a whole 1s electron or half of one taken from that O and from the cell, in the meta-GGA r²SCAN or LAK. With that density held, the empty levels are found at four special k-points. A line's energy is its level, plus the cost in total energy of the whole hole in the same functional, plus one constant for each method, which puts crystalline ZnO's highest peak at 537.6 eV, the median of seven published spectra, which span 1.1 eV. Lines are Gaussians, 1 eV wide at half height, and there are no vibrations or excitations of a second electron. Everything is for 528 to 548 eV. The edge is where the cross-section first reaches 0.25 Mb, the mean energy is weighted by it, and a peak is a maximum that stands out by 3% of the highest. An initial-state shift is the depth of r²SCAN's 1s level with no hole, less the mean in the perfect cell. The O were drawn at random. In, Ga and Zn count as bonded to O within 2.65, 2.35 and 2.5 Å, and to H within 2.45, 2.2 and 2.25, and H to O within 1.3. At three sites in r²SCAN with a whole hole, a 3×3×3 mesh in place of the four k-points changed the cross-section by 1% on average, and moved the edge and peaks by at most 0.1 eV, though a faint peak can come or go. No larger cell was tried, and no second code has repeated a spectrum. Six measured peaks of crystalline β-Ga₂O₃, In₂O₃ and Mg(OH)₂ were compared with our nearest ones. On the scale that we had fixed beforehand, from the highest peaks of ZnO and MgO, r²SCAN's with a whole hole were 1.0 eV off on average, or 30% of the peaks' spacing, which misses our bar of 15%. That matched different peaks of MgO, so after seeing the spectra we set the scale here on ZnO alone. On it the miss is 0.5 eV (15%) with a whole hole in either functional, which is no fresh test. Half a hole does as well on the oxides, but gives no separate first peak in the hydroxide. The heights weren't checked, and we found no measured spectrum of a film like these or of a defect."], "members": [{"member": "cell 1, O 117 (GaZn2)", "r²SCAN, whole hole": 538.58, "r²SCAN, half a hole": 538.96, "LAK, whole hole": 538.53}, {"member": "cell 1, O 148 (In2Zn2)", "r²SCAN, whole hole": 538.86, "r²SCAN, half a hole": 539.08, "LAK, whole hole": 538.83}, {"member": "cell 1, O 155 (Zn3)", "r²SCAN, whole hole": 538.61, "r²SCAN, half a hole": 538.82, "LAK, whole hole": 538.51}, {"member": "cell 1, O 77 (InZn3)", "r²SCAN, whole hole": 538.7, "r²SCAN, half a hole": 538.99, "LAK, whole hole": 538.63}, {"member": "cell 1, O 80 (InGa2)", "r²SCAN, whole hole": 538.54, "r²SCAN, half a hole": 538.93, "LAK, whole hole": 538.47}, {"member": "cell 1, O 82 (InZn3)", "r²SCAN, whole hole": 538.77, "r²SCAN, half a hole": 539.0, "LAK, whole hole": 538.7}, {"member": "cell 1, O 91 (InGaZn)", "r²SCAN, whole hole": 538.24, "r²SCAN, half a hole": 538.55, "LAK, whole hole": 538.19}, {"member": "cell 1, O 98 (InGaZn2)", "r²SCAN, whole hole": 538.54, "r²SCAN, half a hole": 538.88, "LAK, whole hole": 538.53}, {"member": "cell 2, O 119 (In3Zn)", "r²SCAN, whole hole": 538.42, "r²SCAN, half a hole": 538.64, "LAK, whole hole": 538.41}, {"member": "cell 2, O 138 (In3Zn)", "r²SCAN, whole hole": 538.37, "r²SCAN, half a hole": 538.44, "LAK, whole hole": 538.31}, {"member": "cell 2, O 146 (Ga2Zn)", "r²SCAN, whole hole": 538.59, "r²SCAN, half a hole": 539.1, "LAK, whole hole": 538.54}, {"member": "cell 2, O 147 (Ga2Zn)", "r²SCAN, whole hole": 538.94, "r²SCAN, half a hole": 539.36, "LAK, whole hole": 538.94}, {"member": "cell 2, O 75 (GaZn2)", "r²SCAN, whole hole": 538.51, "r²SCAN, half a hole": 538.89, "LAK, whole hole": 538.43}, {"member": "cell 2, O 78 (InZn3)", "r²SCAN, whole hole": 538.55, "r²SCAN, half a hole": 538.78, "LAK, whole hole": 538.49}, {"member": "cell 2, O 91 (InGaZn)", "r²SCAN, whole hole": 538.37, "r²SCAN, half a hole": 538.65, "LAK, whole hole": 538.35}, {"member": "cell 2, O 93 (In2Ga)", "r²SCAN, whole hole": 538.09, "r²SCAN, half a hole": 538.33, "LAK, whole hole": 538.06}, {"member": "cell 3, O 135 (InGa2Zn)", "r²SCAN, whole hole": 538.64, "r²SCAN, half a hole": 538.92, "LAK, whole hole": 538.61}, {"member": "cell 3, O 139 (In2GaZn)", "r²SCAN, whole hole": 538.79, "r²SCAN, half a hole": 539.12, "LAK, whole hole": 538.77}, {"member": "cell 3, O 142 (InGaZn)", "r²SCAN, whole hole": 538.66, "r²SCAN, half a hole": 538.99, "LAK, whole hole": 538.64}, {"member": "cell 3, O 147 (GaZn3)", "r²SCAN, whole hole": 538.34, "r²SCAN, half a hole": 538.73, "LAK, whole hole": 538.28}, {"member": "cell 3, O 148 (In2Zn2)", "r²SCAN, whole hole": 537.99, "r²SCAN, half a hole": 538.19, "LAK, whole hole": 537.97}, {"member": "cell 3, O 157 (Zn4)", "r²SCAN, whole hole": 538.31, "r²SCAN, half a hole": 538.59, "LAK, whole hole": 538.24}, {"member": "cell 3, O 74 (GaZn2)", "r²SCAN, whole hole": 538.42, "r²SCAN, half a hole": 538.72, "LAK, whole hole": 538.37}, {"member": "cell 3, O 89 (InZn3)", "r²SCAN, whole hole": 538.66, "r²SCAN, half a hole": 538.88, "LAK, whole hole": 538.61}, {"member": "cell 4, O 105 (InGaZn)", "r²SCAN, whole hole": 538.49, "r²SCAN, half a hole": 538.68, "LAK, whole hole": 538.45}, {"member": "cell 4, O 110 (InZn3)", "r²SCAN, whole hole": 538.43, "r²SCAN, half a hole": 538.7, "LAK, whole hole": 538.37}, {"member": "cell 4, O 122 (InGaZn2)", "r²SCAN, whole hole": 538.81, "r²SCAN, half a hole": 539.15, "LAK, whole hole": 538.8}, {"member": "cell 4, O 132 (InGaZn)", "r²SCAN, whole hole": 538.72, "r²SCAN, half a hole": 539.02, "LAK, whole hole": 538.68}, {"member": "cell 4, O 153 (InGaZn)", "r²SCAN, whole hole": 538.59, "r²SCAN, half a hole": 538.93, "LAK, whole hole": 538.54}, {"member": "cell 4, O 160 (GaZn3)", "r²SCAN, whole hole": 538.92, "r²SCAN, half a hole": 539.32, "LAK, whole hole": 538.89}, {"member": "cell 4, O 80 (GaZn2)", "r²SCAN, whole hole": 538.52, "r²SCAN, half a hole": 538.92, "LAK, whole hole": 538.4}, {"member": "cell 4, O 84 (Ga2Zn)", "r²SCAN, whole hole": 538.75, "r²SCAN, half a hole": 539.08, "LAK, whole hole": 538.71}, {"member": "cell 5, O 112 (Ga2Zn2)", "r²SCAN, whole hole": 538.47, "r²SCAN, half a hole": 538.9, "LAK, whole hole": 538.43}, {"member": "cell 5, O 138 (In2GaZn)", "r²SCAN, whole hole": 538.5, "r²SCAN, half a hole": 538.85, "LAK, whole hole": 538.5}, {"member": "cell 5, O 153 (InGaZn)", "r²SCAN, whole hole": 538.82, "r²SCAN, half a hole": 539.16, "LAK, whole hole": 538.75}, {"member": "cell 5, O 157 (Zn4)", "r²SCAN, whole hole": 538.87, "r²SCAN, half a hole": 539.14, "LAK, whole hole": 538.79}, {"member": "cell 5, O 160 (InZn2)", "r²SCAN, whole hole": 538.22, "r²SCAN, half a hole": 538.41, "LAK, whole hole": 538.13}, {"member": "cell 5, O 76 (Ga2Zn)", "r²SCAN, whole hole": 538.54, "r²SCAN, half a hole": 538.95, "LAK, whole hole": 538.49}, {"member": "cell 5, O 79 (In2GaZn)", "r²SCAN, whole hole": 538.18, "r²SCAN, half a hole": 538.46, "LAK, whole hole": 538.16}, {"member": "cell 5, O 86 (In2GaZn)", "r²SCAN, whole hole": 538.37, "r²SCAN, half a hole": 538.75, "LAK, whole hole": 538.37}, {"member": "cell 6, O 105 (InZn3)", "r²SCAN, whole hole": 538.72, "r²SCAN, half a hole": 538.95, "LAK, whole hole": 538.64}, {"member": "cell 6, O 107 (InGaZn2)", "r²SCAN, whole hole": 538.76, "r²SCAN, half a hole": 539.13, "LAK, whole hole": 538.72}, {"member": "cell 6, O 110 (Ga2Zn2)", "r²SCAN, whole hole": 538.82, "r²SCAN, half a hole": 539.19, "LAK, whole hole": 538.77}, {"member": "cell 6, O 122 (In2Zn2)", "r²SCAN, whole hole": 538.67, "r²SCAN, half a hole": 538.86, "LAK, whole hole": 538.64}, {"member": "cell 6, O 128 (InZn3)", "r²SCAN, whole hole": 538.39, "r²SCAN, half a hole": 538.64, "LAK, whole hole": 538.32}, {"member": "cell 6, O 76 (InZn3)", "r²SCAN, whole hole": 538.89, "r²SCAN, half a hole": 539.12, "LAK, whole hole": 538.85}, {"member": "cell 6, O 84 (Zn4)", "r²SCAN, whole hole": 538.2, "r²SCAN, half a hole": 538.45, "LAK, whole hole": 538.12}, {"member": "cell 6, O 89 (InGaZn2)", "r²SCAN, whole hole": 538.33, "r²SCAN, half a hole": 538.57, "LAK, whole hole": 538.28}, {"member": "cell 7, O 107 (Ga2Zn)", "r²SCAN, whole hole": 538.74, "r²SCAN, half a hole": 539.16, "LAK, whole hole": 538.7}, {"member": "cell 7, O 112 (InZn2)", "r²SCAN, whole hole": 538.7, "r²SCAN, half a hole": 538.78, "LAK, whole hole": 538.66}, {"member": "cell 7, O 115 (InGaZn2)", "r²SCAN, whole hole": 538.47, "r²SCAN, half a hole": 538.86, "LAK, whole hole": 538.45}, {"member": "cell 7, O 119 (InGaZn2)", "r²SCAN, whole hole": 538.4, "r²SCAN, half a hole": 538.67, "LAK, whole hole": 538.35}, {"member": "cell 7, O 123 (In2Zn2)", "r²SCAN, whole hole": 538.52, "r²SCAN, half a hole": 538.81, "LAK, whole hole": 538.48}, {"member": "cell 7, O 132 (In2GaZn)", "r²SCAN, whole hole": 538.87, "r²SCAN, half a hole": 539.11, "LAK, whole hole": 538.88}, {"member": "cell 7, O 142 (In3Zn)", "r²SCAN, whole hole": 538.53, "r²SCAN, half a hole": 538.72, "LAK, whole hole": 538.5}, {"member": "cell 7, O 88 (GaZn3)", "r²SCAN, whole hole": 539.18, "r²SCAN, half a hole": 539.61, "LAK, whole hole": 539.12}, {"member": "cell 8, O 121 (InZn2)", "r²SCAN, whole hole": 538.26, "r²SCAN, half a hole": 538.44, "LAK, whole hole": 538.22}, {"member": "cell 8, O 127 (In2Ga)", "r²SCAN, whole hole": 538.6, "r²SCAN, half a hole": 538.83, "LAK, whole hole": 538.58}, {"member": "cell 8, O 129 (InGa2Zn)", "r²SCAN, whole hole": 538.41, "r²SCAN, half a hole": 538.74, "LAK, whole hole": 538.4}, {"member": "cell 8, O 141 (In2Zn2)", "r²SCAN, whole hole": 538.59, "r²SCAN, half a hole": 538.79, "LAK, whole hole": 538.54}, {"member": "cell 8, O 148 (InZn3)", "r²SCAN, whole hole": 538.35, "r²SCAN, half a hole": 538.59, "LAK, whole hole": 538.3}, {"member": "cell 8, O 74 (In2Zn2)", "r²SCAN, whole hole": 538.41, "r²SCAN, half a hole": 538.55, "LAK, whole hole": 538.35}, {"member": "cell 8, O 78 (In2Zn)", "r²SCAN, whole hole": 538.28, "r²SCAN, half a hole": 538.42, "LAK, whole hole": 538.25}, {"member": "cell 8, O 99 (In2Zn)", "r²SCAN, whole hole": 538.58, "r²SCAN, half a hole": 538.67, "LAK, whole hole": 538.54}], "agreement": {"margin": 0.1, "all methods": {"on_each_member's_sign": {"agree": 64, "disagree": 0}, "on_each_pair's_order": {"agree": 1306, "disagree": 17, "too_close_to_tell": 693}}, "r²SCAN, half a hole against r²SCAN, whole hole": {"on_each_member's_sign": {"agree": 64, "disagree": 0}, "on_each_pair's_order": {"agree": 1345, "disagree": 14, "too_close_to_tell": 657}, "mean_difference": 0.285, "mean_absolute_difference_as_percent_of_the_mean_size": 0.1, "mean_absolute_difference_in_changes_between_members_as_percent_of_their_mean_size": 40.8}, "LAK, whole hole against r²SCAN, whole hole": {"on_each_member's_sign": {"agree": 64, "disagree": 0}, "on_each_pair's_order": {"agree": 1465, "disagree": 0, "too_close_to_tell": 551}, "mean_difference": -0.0442, "mean_absolute_difference_as_percent_of_the_mean_size": 0.0, "mean_absolute_difference_in_changes_between_members_as_percent_of_their_mean_size": 11.0}}}]}